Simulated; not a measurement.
{"formula": "Ba2Pt4GaGe3", "space_group": "P-4m2", "property": "optical response and colour of a metal", "method": {"name": "r²SCAN", "program": "dft", "known_error": "In our tests on 21 metals, its reflectance near 633 nm missed the measured one by 4 percentage points in the median, but by 19 to 28 in copper, TiN and AuAl₂, and in an earlier test by 38 in VN."}, "notes": ["The spectrum is that of independent particles, without local fields or spin–orbit coupling. The free electrons' damping isn't calculated, but taken as 0.1 eV. The transitions between bands are smeared by 0.1 eV, and their lifetimes, which would smooth peaks and dips, are left out.", "A reflectance is a flat surface's at normal incidence, and the colour is that of its mirror reflection in daylight. They and ε are means over polarisations. The film is free-standing and has that mean ε, and the sunlight is AM1.5G. The sphere is far smaller than the wavelength, and a value for a range is a mean over photon energy.", "The lowest plasmon is taken as the first energy at which ε₁ rises through zero with an ε₂ under 2, or under 5 if that zero is sharp. The strongest peak of energy loss can lie far higher. Over 8 eV ε₁ often grazes zero, so the plasmon can be many eV wide, and another zero could have counted. Its energy hasn't been tested against measurement."], "values": {"unscreened_plasma_energy_of_free_electrons_eV": 4.16, "least_unscreened_plasma_energy_over_polarisations_eV": 3.16, "polarisation_of_plasmon_and_onset": "across c", "lowest_plasmon_eV": 12.53, "interband_onset_eV": null, "reflectance_percent": {"450 nm": 46, "550 nm": 58, "633 nm": 61, "650 nm": 61}, "permittivity_at_633_nm": {"ε1": -7.6, "ε2": 14}, "interband_ε2": {"0.5 eV": 68, "0.75 eV": 49, "1 eV": 32, "1.25 eV": 25, "1.5 eV": 22, "2 eV": 13, "3 eV": 7.2, "5 eV": 6.4}, "plasmonic_quality_−ε1/ε2_at_633_nm": 0.53, "colour_CIELAB": {"L*": 80, "a*": -3, "b*": 11, "C*": 11}, "sunlight_absorbed_by_an_opaque_piece_percent": 39, "daylight_through_a_10_nm_film_percent": 34, "width_of_hyperbolic_range_eV": 0.0, "absorption_of_a_small_sphere_in_water_um2_per_um3": {"400 to 700 nm": 27, "700 to 1350 nm": 5.8}, "mean_interband_ε2_from_800_to_2500_nm": 37}, "structure": {"cell": {"a": 4.516, "c": 10.266}, "sites": [["Ba", "2g", 0, 0.5, 0.2524], ["Pt", "1a", 0, 0, 0], ["Pt", "1b", 0.5, 0.5, 0], ["Pt", "2g", 0, 0.5, 0.6215], ["Ga", "1c", 0.5, 0.5, 0.5], ["Ge", "1d", 0, 0, 0.5], ["Ge", "2g", 0, 0.5, 0.8807]], "relaxed_in": "r²SCAN", "starting_structure": "a calculated one from the Alexandria database"}, "ground_state": {"method": "r²SCAN", "program": "dft", "energy_above_hull_meV_per_atom": 52, "magnetic_order": "none"}, "notes_on_the_results": {"notes": ["The free electrons' plasma energy is 4.16 eV (4.6 across c and 3.2 along c). The plasmon is given for light polarised across c, where the crystal conducts best. That polarisation's ε₁ first rises through zero at 4.05 eV, but with an ε₂ of 6.6 that is too damped to count as a plasmon. The lowest zero that is sharp, or has little loss, is the plasmon at 12.53 eV.", "For light polarised across c, the ε₂ of the transitions between bands is already over 1 at 0.3 eV, the lowest energy that is looked at, so no onset is given. A clear window, in which it stays under 1 just above the plasmon, is looked for only where the plasmon lies under 5 eV.", "At 633 nm, by axis, ε is −4.4 + 14i across c and −14 + 14i along c. Depending on the polarisation, it reflects 55% across c and 71% along c, a contrast of 16 points.", "Between 0.5 and 5 eV, a small sphere of it in water absorbs with its most prominent peak at 2.73 eV, where its cross-section for each volume is 42 μm² per μm³ and ε is −2.4 + 4.0i for the polarisation that absorbs most. The sphere's plasmon needs ε₁ near −3.5 and a small ε₂.", "From 2.92 eV to 4.04 eV, ε₁ is negative for one polarisation and positive for another, and that is the widest of several such stretches. But to count as hyperbolic it has to be larger in size than ε₂ in both, and no such range is 0.05 eV wide. Within that stretch it comes nearest at 3.04 eV, where ε is −1.2 + 8.6i across c and 0.61 + 4.5i along c."]}, "run_times": {"this_property": ["r²SCAN single point with independent-particle optics (10 atoms, 294 k-points, 147-point k-mesh for the optics, 168 bands, k·p interpolation between the k-points): 97 s on 4 vCPUs (AMD EPYC)."]}}